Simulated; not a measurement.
{"formula": "KZn4P3", "space_group": "R-3m", "property": "vacancy", "of": {"defect": "K vacancy", "charge": 0}, "method": {"name": "r²SCAN supercell, relaxed in a fixed cell", "program": "dft", "known_error": "In 25 pure metals the vacancy's energy was 0.3 eV from the measured one on average and up to 1.1 eV off, and five vacancies other than O's in compounds with a gap were 0.2 to 1.1 eV too low; no alloy or metallic compound was checked, and of magnetic compounds only two oxides, whose O vacancies were 0.3 and 0.9 eV too high."}, "notes": ["It is in a supercell of 64 atoms that repeats every 10.6 Å.", "In the compound the chemical potential of K is at most its element's, and wherever it is lower, the vacancy costs less by as much.", "This functional tends to spread holes that may really be localised, with a distortion and a deep level, and no starting structure was made to localise a single one.", "Only the neutral defect was calculated, though in a crystal with a gap a charged one may cost less."], "caution": "Some of these results are doubtful; see the notes after them.", "structure": {"cell": {"a": 4.015, "c": 34.23}, "sites": [["K", "3a", 0, 0, 0], ["Zn", "6c", 0, 0, 0.1964], ["Zn", "6c", 0, 0, 0.4134], ["P", "3b", 0, 0, 0.5], ["P", "6c", 0, 0, 0.265]], "relaxed_in": "r²SCAN", "starting_structure": "a measured one from the Crystallography Open Database"}, "values": {"formation_energy_with_its_atom_put_in_its_element_eV": 1.82, "the_same_with_no_atom_moved_eV": 1.96, "element_as": "bcc K (space group Im-3m)", "change_of_net_moment_muB": null}, "ground_state": {"method": "r²SCAN", "program": "dft", "energy_above_hull_meV_per_atom": 0, "magnetic_order": "none"}, "notes_on_the_results": {"notes": ["Relaxing moves the nearest atoms: 6 P by 0.04 Å outwards on average; 6 Zn by 0.10 Å inwards on average.", "It has no moment in this cell, where both spins share an odd number of electrons equally, though a lone vacancy would have at least one unpaired. The crystal's gap in r²SCAN is 0.73 eV, and the vacancy leaves 1.0 holes in the valence band or near it. Electrons or holes crowd the band of so small a cell, and an estimate of that, 0.16 eV, has been taken off the energy. Even so, the vacancy's energy can lie 0.5 eV from a lone one's.", "A learned potential (PET-OMat) gave DFT its first guess, and found no other low minimum by pushing the atoms around this vacancy.", "The remaining notes are on the crystal's structure and ground state.", "Learned potentials relaxed some other structures of this formula and put them higher, and DFT didn't calculate them, so one may still be lower.", "At its size, the gap in r²SCAN is typically 20 to 40% too narrow, by our tests, and can be under half the real one."]}, "run_times": {"this_property": ["The learned potential PET-OMat, relaxations of a supercell with a vacancy (63 atoms, 1 defect position): 38 s on 16 vCPUs (AMD EPYC).", "r²SCAN relaxation in a fixed cell, 2 runs (12 k-points): 37 s (63 atoms, 5 steps) and 51 s (64 atoms, 6 steps) on 16 vCPUs (Intel Xeon).", "r²SCAN single point, 4 runs (63 atoms): from 18 s (12 k-points) to 60 s (36 k-points) on 16 vCPUs (Intel Xeon), summing to 2.6 min.", "r²SCAN single point, 2 runs (8 atoms): 11 s (96 k-points) and 38 s (288 k-points) on 4 vCPUs (Intel Xeon 6975P-C).", "Together these used 78 vCPU-minutes.", "Its runs, timed or not, include those on the perfect crystal, but not any shared ones behind its element's energy."]}}